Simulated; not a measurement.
{"formula": "Mg2Ir2Al", "space_group": "P4/mbm", "property": "electric field gradients and quadrupole couplings", "method": {"name": "r²SCAN", "program": "dft", "known_error": "These runs use's own PAW data, which differ from the ground state's."}, "notes": ["The gradients are for atoms at rest. Vzz is the tensor's principal value of largest size. A coupling is the size of eQVzz/h, for the isotope's tabulated quadrupole moment Q (Stone, IAEA, INDC(NDS)-0833, 2021).", "Spin–orbit coupling is left out, which can move the gradients at and beside Ir. In our tests it moved some heavy elements' by next to nothing, and Bi's in Bi₂Se₃ by over half."], "caution": "Some of these results are doubtful; see the notes after them.", "values": {"sites": {"Mg": {"Vzz_1e21_V_per_m2": 2.56, "asymmetry": 0.66, "isotope": "25Mg", "quadrupole_coupling_size_MHz": 12.3, "highest_NQR_line_MHz": 3.45}, "Ir": {"Vzz_1e21_V_per_m2": -9.1, "asymmetry": 0.26, "Vzz_axis": "at right angles to c", "isotope": "191Ir", "quadrupole_coupling_size_MHz": 180, "highest_NQR_line_MHz": 90.8}, "Al": {"Vzz_1e21_V_per_m2": 6.71, "asymmetry": 0.0, "isotope": "27Al", "quadrupole_coupling_size_MHz": 23.8, "highest_NQR_line_MHz": 7.14}}}, "structure": {"cell": {"a": 6.306, "c": 4.207}, "sites": [["Mg", "4g", 0.1658, 0.6658, 0], ["Ir", "4h", 0.3604, 0.8604, 0.5], ["Al", "2b", 0, 0, 0.5]], "relaxed_in": "r²SCAN", "starting_structure": "a calculated one from the Alexandria database"}, "ground_state": {"method": "r²SCAN", "program": "dft", "energy_above_hull_meV_per_atom": 84, "magnetic_order": "none"}, "notes_on_the_results": {"notes": ["By Löwdin's projections in the DFT code, Ir's d orbitals hold 8.45 electrons, and dxy + dx²−y² − (dxz + dyz)/2 − dz² is +0.01, with z along the axis of Vzz. These counts move charge from anions to cations, so they compare only between sites with like neighbours, and to about 0.03 electron. A positive imbalance makes Vzz more positive, but uneven p orbitals, which aren't counted, often outweigh it.", "The gradient at Ir is less sure than the known error says.", "At Mg and Al, a coarser mesh of k-points may change the gradient by up to a quarter, or by 0.04 × 10²¹ V/m² where it is small."]}, "run_times": {"this_property": ["r²SCAN single point with electric field gradients (10 atoms, 2,268 k-points): 49 s on 4 vCPUs (Intel Xeon).", "r²SCAN single point with electric field gradients on a coarser k-mesh as a check (10 atoms, 1,078 k-points): 23 s on 4 vCPUs (Intel Xeon).", "r²SCAN single point (10 atoms, 512 k-points): 31 s on 4 vCPUs (Intel Xeon).", "Together these used 6.9 vCPU-minutes."]}}